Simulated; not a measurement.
{"formula": "Ti4TaC5", "space_group": "I4/m", "property": "surface energy and work function", "of": {"face": "(0 0 1)", "termination": "Ti4TaC5, with Ti4TaC5 at 2.18 Å beneath it as cut"}, "method": {"name": "r²SCAN on a slab", "program": "dft", "known_error": "In our r²SCAN tests, work functions were 0.2 eV too low on average and up to 0.7 (37 faces of 16 crystals), and five elements' mean surface energies within 21% of measurement; compounds' are untested."}, "notes": ["The surface stress is rough: in our test on one face of a metal, it went from 0.8 to 1.9 N/m with the mesh and the thickness.", "The cut breaks 25.3 Ti–Ti (3.07 to 3.10 Å), 16.9 Ti–C (2.18 Å), 16.9 Ti–Ta (3.09 Å) and 4.2 Ta–C (2.18 Å) bonds per nm², for the two new faces together.", "The slab is bare and stoichiometric. A learned potential (PET-OMat) chose its cut and starting positions, from which r²SCAN relaxed it. A reconstruction may have been missed, and no other thickness was tried.", "The values leave out spin–orbit coupling."], "values": {"surface_energy_J_per_m2": 1.71, "work_function_eV": 4.08, "tensile_surface_stress_averaged_over_directions_N_per_m": 3.6, "outer_atoms_move_out_from_slab_middle_A": {"C": 0.02, "Ta": -0.11, "Ti": -0.1}}, "structure": {"cell": {"a": 6.889, "c": 4.36}, "sites": [["Ti", "8h", 0.1986, 0.4009, 0], ["Ta", "2a", 0, 0, 0], ["C", "2b", 0, 0, 0.5], ["C", "8h", 0.1, 0.6985, 0]], "relaxed_in": "r²SCAN", "starting_structure": "a guess, made by putting other elements into another crystal's structure, and relaxing or resizing it with learned potentials", "slab": {"atoms": 50, "thickness_A": 10.9, "surface_cell": {"a": 6.89, "b": 6.89, "gamma": 90.0}}}, "ground_state": {"method": "r²SCAN", "program": "dft", "energy_above_hull_meV_per_atom": 0, "magnetic_order": "none"}, "run_times": {"this_property": ["The learned potential PET-OMat, first guess at the structure, which DFT may not use (10 atoms): 6 s on 4 vCPUs (AMD EPYC).", "The learned potential PET-OMat, screening and relaxations of candidate slabs, 3 runs (at most 112 atoms): from 28 s (1 face) to 1.9 min (14 faces) on 16 vCPUs (Intel Xeon), summing to 3.0 min.", "r²SCAN relaxation in a fixed cell, 3 runs (cell with vacuum): from 14 s (30 atoms, 54 k-points, 5 steps) to 35 s (30 atoms, 81 k-points, 4 steps) on 16 vCPUs, summing to 79 s.", "r²SCAN single point, 6 runs: from 24 s (10 atoms, 1,920 k-points) to 72 s (50 atoms, 64 k-points, cell with vacuum) on 16 vCPUs (Intel Xeon), summing to 4.0 min.", "Together these used 2.2 vCPU-hours.", "These runs were for 3 cuts of its faces together."]}}